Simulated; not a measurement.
{"formula": "Sc3MgO", "space_group": "Pmmm", "property": "relaxed structure and formation energy", "method": {"name": "r²SCAN", "program": "dft", "known_error": "On compounds other than oxides and halides in our tests, it missed measured formation enthalpies by 0.06 eV per atom and volumes by 1.6% on average. Its competing phases and elements may have used one too. Put on one zero, their energies agreed within 0.13 meV per atom in nine of ten, but about one magnetic run in fifty ended in another state."}, "notes": ["A learned potential took the relaxation's first steps, and DFT finished it. No distortion of lower symmetry was looked for, except any that an order of spins or orbitals brings, so the crystal may be unstable against one.", "The hull is built from a list of measured and predicted phases of these elements, in the same method. Most of those were relaxed by a learned potential and then loosely by DFT, which in a few left the potential's cell as it was.", "In our tests the cohesive energies of 22 transition metals missed by 0.4 eV per atom on average, and a compound carries its elements' errors in proportion.", "The states at the Fermi level are averaged over about 0.1 eV.", "A label such as Sc1 counts that element's sites, in the structure's order.", "The formation energy is relative to hcp Sc (ferromagnetic in r²SCAN, unlike the real metal; the moments lower that metal by about 40 meV per Sc atom), hcp Mg and O₂ molecules."], "caution": "Some of these results are doubtful; see the notes after them.", "structure": {"cell": {"a": 3.302, "b": 4.335, "c": 6.493}, "sites": [["Sc", "1a", 0, 0, 0], ["Sc", "2t", 0.5, 0.5, 0.2362], ["Mg", "1c", 0, 0, 0.5], ["O", "1e", 0, 0.5, 0]], "relaxed_in": "r²SCAN", "before_relaxation": {"source": "a calculated one from the Alexandria database", "space_group": "Pmmm", "cell": {"a": 3.316, "b": 4.36, "c": 6.497}, "sites": [["Sc", "1a", 0, 0, 0], ["Sc", "2t", 0.5, 0.5, 0.2368], ["Mg", "1c", 0, 0, 0.5], ["O", "1e", 0, 0.5, 0]]}}, "values": {"formation_energy_eV_per_atom": -1.28, "energy_above_hull_meV_per_atom": 44, "cohesive_energy_eV_per_atom": 4.61, "band_gap_eV": 0.0, "states_at_fermi_level_per_eV_per_atom": 0.64, "unenhanced_sommerfeld_coefficient_mJ_per_K2_per_mol_of_atoms": 1.51, "density_g_per_cm3": 3.13, "volume_Å3_per_atom": 18.59, "magnetic_order": "none", "dimensions_of_bonding": 3, "is_polar": false, "nearest_neighbours_Å": {"Sc–O": 2.17, "Sc–Mg": 3.22}, "neighbours": {"Sc1": "2 O at 2.17 Å (180° apart), 10 Sc (8 at 3.13 and 2 at 3.30 Å) and 2 Mg at 3.25 Å", "Sc2": "2 O at 2.25 Å (94° apart), 8 Sc at 3.07 to 3.43 Å and 4 Mg at 3.22 Å", "Mg": "10 Sc (8 at 3.22 and 2 at 3.25 Å) and 2 Mg at 3.30 Å [cuboctahedron]", "O": "6 Sc (2 at 2.17 and 4 at 2.25 Å) [OSc₆ octahedron, angles 86 to 94°]"}, "lowest_mixture_of_other_formulas": [{"formula": "Sc4Mg3", "space_group": "I4/mmm", "share_of_atoms": 0.467, "formation_energy_eV_per_atom": -0.036, "structure_is_from": "Alexandria"}, {"formula": "Sc2O3", "space_group": "Ia-3", "share_of_atoms": 0.333, "formation_energy_eV_per_atom": -3.857, "structure_is_from": "the Materials Project"}, {"formula": "Sc", "share_of_atoms": 0.2}], "energy_above_that_mixture_meV_per_atom": 22}, "notes_on_the_results": {"notes": ["The crystal lies 44 meV per atom above another structure of this formula, one from OQMD in space group Pm-3m. That structure has a formation energy of −1.324 eV per atom and 18.0 Å³ per atom, and is listed with 5 atoms in its primitive cell. On its own mesh of k-points, that structure's gap is zero in r²SCAN.", "No lower state came from starting with parallel or opposed spins. The first, coarse run had moments, which died in the relaxation."]}, "run_times": {"relaxation_and_ground_state": ["The learned potential PET-MAD, first guess at the structure, which DFT may not use (5 atoms): 12 s on 4 vCPUs (AMD EPYC).", "r²SCAN single point, 13 runs: from 6 s (5 atoms, 336 k-points, light settings) to 20 s (10 atoms, 192 k-points, spin-polarised, light settings) on 4 vCPUs (AMD EPYC), summing to 2.6 min.", "r²SCAN relaxation, 2 runs (5 atoms, 384 k-points, spin-polarised, 4 steps): 13 s each on 16 vCPUs (AMD EPYC).", "r²SCAN single point with band energies (5 atoms, 480 k-points, bands at 390 k-points): 14 s on 4 vCPUs (AMD EPYC).", "Together these used 19 vCPU-minutes."]}}